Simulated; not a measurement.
{"material": "NiB on Ge(111)", "family": "metallic compounds on silicon and germanium", "design": {"semiconductor": "Ge", "face": "(111)", "contact": "NiB"}, "name": "NiB on Ge(111)", "semiconductor": "Ge", "semiconductor_face": "(111)", "contact": "NiB", "contact_structure": "relaxed from COD 9008947", "contact_space_group": "Cmcm", "spin": "none, so any magnetic order is left out", "terminating_element": null, "segregated_element": null, "method": "Periodic cells of alternating semiconductor and contact, each with two interfaces and its own orientation of the contact, which takes the strain. The learned potential PET-MAD chose each cell's endings and arrangement. Our DFT code then relaxed all but the semiconductor's middle in r²SCAN (PAW, 480 eV). A barrier joins r²SCAN's Fermi level to the bulk's HSE06 band edges through the electrostatic potential in that middle, with spin–orbit coupling in the valence edge. It and the interface energy are means of the cell's two interfaces. The interface energy is against the bulk semiconductor and the strained contact, whose strain energy is the learned potential's, at the chemical potentials given, which are in the middle of any range that is left free, and against the pure element for any added atoms. That with no reservoir has each cell at the potentials that favour it least, of those that the two crystals allow. A relaxation has settled once its forces are under 0.12 eV/Å and the next step promises under 0.03 eV, or once they are under 0.35 eV/Å and two steps have gained under 0.03 eV.", "check_against_measurements": {"summary": "This method failed its comparison with measurements on such contacts. Against published barriers of 12 compound contacts on Si and Ge, half of them sputtered nitrides and most with one reading, it was 0.30 eV off (root mean square). The difference between two contacts was 0.36 eV off, which is worse than the 0.26 eV of predicting none, and had the right sign in only 7 of 18 pairs that differ by 0.2 eV or more. Three of the nitrides, including the worst miss, had an amorphous layer at the interface, which the calculation lacks, but it fails without them too. SiGe and interface energies are unchecked. So these values are this method's, and aren't known to be a real contact's.", "properties": {}}, "known_limit": "In the comparison with measurements, six of the seven contacts on Ge whose electron barriers were calculated under 0.35 eV measure 0.49 to 0.60 eV. So a low calculated electron barrier on Ge, or a high one for holes, is probably not a real contact's.", "notes": ["every interface is clean and at 0 K; the search lets the outer 3 to 4 Å of each crystal mix, which for a reactive metal can take up most or all of the contact, as that may be only 11 Å thick", "the search is short and can miss the lowest arrangement, and the barriers have no image lowering or band bending", "the k-mesh is shifted to leave out the zone's centre, so states at a band's very edge aren't sampled; a negative barrier means that the Fermi level lies in the band, and its size is rough", "VASP supplied the band edges' small steps from the k-mesh to the true extrema, and the spin–orbit shift"], "caution": "Some of these results are doubtful; see the notes after them.", "electron_barrier_eV": 0.59, "hole_barrier_eV": 0.07, "hse06_band_gap_eV": 0.65, "interface_energy_J_per_m2": 0.85, "interface_energy_with_no_reservoir_J_per_m2": 1.24, "values_are": "means over the cells", "cells_without_a_result": 0, "barrier_standard_error_eV": 0.08, "barrier_standard_error_is": "from the 0.14 eV by which such a contact's cells usually scatter", "chemical_potentials_against_the_elements_eV": {"Ge": 0.0, "Ni": -0.25, "B": -0.25}, "cells": [{"contact_face": "(010)", "contact_strains_percent": [0.4, -3.6], "area_angstrom2": 83.7, "formula": "B60Ge92Ni80", "electron_barrier_eV": 0.64, "hole_barrier_eV": 0.01, "interface_energy_J_per_m2": 0.8, "k_mesh": [4, 4, 1], "largest_force_eV_per_angstrom": 0.119, "relaxation_settled": true, "thickest_mixed_layer_angstrom": 0.0, "contact_atoms": 140, "contact_atoms_over_3.6_angstrom_from_the_semiconductors": 100, "structure_from_the_learned_potential": {"lattice_angstrom": [[-8.027, 0.0, 0.0], [2.007, -10.427, 0.0], [-1.002, 1.424, 37.379]], "species": ["B", "B", "B", "B", "B", "B", "B", "B", "B", "B", "B", "B", "B", "B", "B", "B", "B", "B", "B", "B", "Ni", "Ni", "Ni", "Ni", "Ni", "Ni", "Ni", "Ni", "Ni", "Ni", "Ni", "Ni", "Ni", "Ni", "Ni", "Ni", "Ni", "Ni", "Ni", "Ni", "Ge", "Ge", "Ge", "Ge", "Ge", "Ge", "Ge", "Ge", "Ge", "Ge", "Ge", "Ge", "Ge", "Ge", "Ge", "Ge", "Ge", "Ge", "Ge", "Ge", "Ge", "Ge", "Ge", "Ge", "Ge", "Ge", "Ge", "Ge", "Ge", "Ge", "Ge", "Ge", "Ge", "Ge", "Ge", "Ge", "Ge", "Ge", "Ge", "Ge", "Ge", "Ge", "Ge", "Ge", "Ge", "Ge", "Ge", "Ge", "Ge", "Ge", "Ge", "Ge", "Ge", "Ge", "Ge", "Ge", "Ge", "Ge", "Ge", "Ge", "Ge", "Ge", "Ge", "Ge", "Ge", "Ge", "Ge", "Ge", "Ge", "Ge", "Ge", "Ge", "Ge", "Ge", "Ge", "Ge", "Ge", "Ge", "Ge", "Ge", "Ge", "Ge", "Ge", "Ge", "Ge", "Ge", "Ge", "Ge", "Ge", "Ge", "Ge", "Ge", "Ni", "Ni", "Ni", "Ni", "Ni", "Ni", "Ni", "Ni", "Ni", "Ni", "Ni", "Ni", "Ni", "Ni", "Ni", "Ni", "Ni", "Ni", "Ni", "Ni", "B", "B", "B", "B", "B", "B", "B", "B", "B", "B", "B", "B", "B", "B", "B", "B", "B", "B", "B", "B", "Ni", "Ni", "Ni", "Ni", "Ni", "Ni", "Ni", "Ni", "Ni", "Ni", "Ni", "Ni", "Ni", "Ni", "Ni", "Ni", "Ni", "Ni", "Ni", "Ni", "B", "B", "B", "B", "B", "B", "B", "B", "B", "B", "B", "B", "B", "B", "B", "B", "B", "B", "B", "B", "Ni", "Ni", "Ni", "Ni", "Ni", "Ni", "Ni", "Ni", "Ni", "Ni", "Ni", "Ni", "Ni", "Ni", "Ni", "Ni", "Ni", "Ni", "Ni", "Ni"], "cartesian_positions_angstrom": [[-5.02, -8.525, -15.546], [-1.007, -8.525, -15.546], [1.002, -6.419, -15.527], [-3.011, -6.419, -15.527], [-5.018, -0.206, -15.516], [-1.005, -0.206, -15.516], [-7.024, -2.276, -15.467], [-1.005, -4.343, -15.483], [-3.011, -2.276, -15.467], [-5.018, -4.343, -15.483], [0.001, -7.484, -14.528], [-4.012, -7.484, -14.528], [-2.014, -9.552, -14.52], [-6.028, -9.552, -14.52], [-2.007, -5.399, -14.453], [-6.02, -5.4, -14.453], [-6.008, -1.254, -14.439], [-1.995, -1.254, -14.439], [-0.007, -3.296, -14.413], [-4.02, -3.295, -14.413], [-6.018, -7.449, -14.021], [-2.005, -7.449, -14.021], [-4.019, -9.618, -13.989], [-0.006, -9.618, -13.989], [-0.001, -5.364, -13.94], [0.01, -1.192, -13.932], [-4.003, -1.192, -13.932], [-4.014, -5.364, -13.94], [-2.01, -3.355, -13.915], [-6.023, -3.355, -13.915], [0.002, -7.503, -12.528], [-4.012, -7.503, -12.528], [-2.011, -9.45, -12.513], [-6.025, -9.45, -12.513], [-2.01, -5.458, -12.353], [-6.024, -5.458, -12.353], [-6.007, -1.344, -12.336], [-1.994, -1.344, -12.336], [-4.012, -3.251, -12.304], [0.001, -3.251, -12.304], [-0.003, -9.556, -11.303], [-4.016, -9.556, -11.304], [-2.007, -7.519, -11.061], [-6.02, -7.519, -11.061], [-4.003, -1.053, -11.118], [0.01, -1.053, -11.118], [-4.016, -5.516, -11.114], [-0.003, -5.516, -11.113], [-6.018, -3.395, -11.048], [-2.005, -3.395, -11.048], [0.008, -9.247, -7.945], [-4.006, -9.246, -7.946], [-4.005, -6.817, -8.765], [0.009, -6.817, -8.765], [-4.005, -0.099, -8.71], [0.009, -0.099, -8.709], [-6.017, -3.477, -8.562], [-2.003, -3.477, -8.563], [-1.998, -5.787, -7.758], [-6.012, -5.788, -7.758], [-4.011, -2.336, -7.743], [0.003, -2.336, -7.742], [0.0, -2.317, -5.325], [0.0, -9.268, -5.325], [-4.013, -2.317, -5.325], [-4.013, -9.268, -5.325], [-6.02, -5.793, -5.325], [-2.007, -5.793, -5.325], [-6.02, -1.158, -4.506], [-6.02, -8.11, -4.506], [-2.007, -1.158, -4.506], [-2.007, -8.11, -4.506], [-4.013, -4.634, -4.506], [0.0, -4.634, -4.506], [-6.02, -1.158, -2.048], [-6.02, -8.11, -2.048], [-2.007, -1.158, -2.048], [-2.007, -8.11, -2.048], [-4.013, -4.634, -2.048], [0.0, -4.634, -2.048], [-4.013, 0.0, -1.229], [-4.013, -6.951, -1.229], [0.0, 0.0, -1.229], [0.0, -6.951, -1.229], [-2.007, -3.476, -1.229], [-6.02, -3.476, -1.229], [-4.013, 0.0, 1.229], [-4.013, -6.951, 1.229], [0.0, 0.0, 1.229], [0.0, -6.951, 1.229], [-2.007, -3.476, 1.229], [-6.02, -3.476, 1.229], [0.0, -9.268, 2.048], [-2.007, -5.793, 2.048], [-4.013, -9.268, 2.048], [-6.02, -5.793, 2.048], [0.0, -2.317, 2.048], [-4.013, -2.317, 2.048], [0.0, -9.268, 4.506], [-2.007, -5.793, 4.506], [-4.013, -9.268, 4.506], [-6.02, -5.793, 4.506], [0.0, -2.317, 4.506], [-4.013, -2.317, 4.506], [-6.02, -8.11, 5.325], [0.0, -4.634, 5.325], [-2.007, -8.11, 5.325], [-4.013, -4.634, 5.325], [-6.02, -1.158, 5.325], [-2.007, -1.158, 5.325], [-2.008, -8.085, 7.744], [-6.022, -8.085, 7.744], [-4.014, -4.639, 7.757], [-0.001, -4.639, 7.757], [-0.002, -6.944, 8.563], [-4.015, -6.945, 8.563], [-2.012, -10.318, 8.713], [-6.025, -10.318, 8.714], [-6.021, -3.608, 8.764], [-2.008, -3.608, 8.764], [-2.011, -1.173, 7.945], [-6.024, -1.174, 7.945], [-0.001, -7.017, 11.048], [-4.014, -7.017, 11.048], [-6.02, -4.893, 11.11], [-2.007, -4.893, 11.11], [-6.034, -9.359, 11.115], [-2.021, -9.359, 11.115], [-4.015, -2.887, 11.056], [-0.002, -2.887, 11.055], [-2.007, -0.852, 11.3], [-6.021, -0.852, 11.3], [-6.021, -7.156, 12.3], [-2.008, -7.156, 12.3], [-4.029, -9.068, 12.335], [-0.016, -9.067, 12.335], [0.001, -4.949, 12.35], [-4.013, -4.949, 12.35], [-4.012, -0.958, 12.512], [0.001, -0.958, 12.512], [-6.023, -2.906, 12.526], [-2.01, -2.906, 12.526], [-4.013, -7.052, 13.913], [0.0, -7.052, 13.913], [-2.021, -9.217, 13.93], [-6.034, -9.217, 13.93], [-2.01, -5.047, 13.939], [-6.023, -5.047, 13.939], [-6.019, -0.79, 13.988], [-2.005, -0.79, 13.988], [-0.005, -2.96, 14.02], [-4.019, -2.96, 14.02], [-2.005, -7.117, 14.41], [-6.018, -7.117, 14.41], [-4.03, -9.158, 14.436], [-0.017, -9.158, 14.436], [-0.005, -5.012, 14.449], [-4.019, -5.012, 14.449], [-4.012, -0.86, 14.518], [0.002, -0.86, 14.518], [-6.026, -2.928, 14.524], [-2.013, -2.928, 14.524], [-3.015, -8.136, 15.464], [-1.007, -6.069, 15.48], [0.998, -8.136, 15.464], [-5.02, -6.069, 15.48], [-5.021, -10.206, 15.515], [-1.008, -10.206, 15.515], [-7.028, -3.993, 15.524], [-3.014, -3.993, 15.524], [-1.005, -1.888, 15.543], [-5.018, -1.888, 15.543], [-3.006, -1.877, 16.111], [-1.008, -8.137, 16.049], [-3.015, -10.217, 16.092], [-7.02, -1.877, 16.111], [-1.012, -3.994, 16.097], [-3.011, -6.063, 16.064], [-5.022, -8.137, 16.049], [0.999, -10.217, 16.092], [-5.025, -3.994, 16.097], [1.002, -6.063, 16.064], [-3.014, -3.974, 17.618], [-1.007, -10.217, 17.614], [-5.016, -1.886, 17.631], [-7.027, -3.974, 17.618], [-1.005, -6.067, 17.594], [-3.013, -8.14, 17.59], [-5.02, -10.217, 17.614], [-1.003, -1.886, 17.631], [-5.018, -6.067, 17.594], [1.0, -8.14, 17.59], [-3.012, -1.884, 18.198], [-1.006, -8.146, 18.164], [-3.012, -10.23, 18.184], [-7.026, -1.884, 18.198], [-1.007, -3.971, 18.186], [-3.013, -6.058, 18.165], [-5.02, -8.146, 18.165], [1.001, -10.23, 18.184], [-5.02, -3.971, 18.186], [1.001, -6.058, 18.164], [-4.015, -2.93, 19.212], [-2.009, -9.184, 19.194], [-6.021, -0.842, 19.212], [-0.002, -2.93, 19.212], [-2.007, -5.017, 19.19], [-4.015, -7.104, 19.179], [-6.022, -9.184, 19.194], [-2.008, -0.842, 19.212], [-6.02, -5.017, 19.19], [-0.002, -7.104, 19.179], [-4.013, -0.844, 19.787], [-2.01, -7.098, 19.746], [-4.013, -9.194, 19.763], [0.0, -0.844, 19.787], [-2.008, -2.918, 19.783], [-4.012, -5.01, 19.759], [-6.023, -7.098, 19.746], [0.0, -9.194, 19.763], [-6.021, -2.918, 19.783], [0.001, -5.01, 19.759], [-4.016, -2.923, 21.313], [-2.005, -9.195, 21.285], [-6.018, -0.848, 21.327], [-0.002, -2.923, 21.313], [-2.001, -4.991, 21.279], [-4.02, -7.108, 21.266], [-6.019, -9.195, 21.285], [-2.005, -0.848, 21.327], [-6.014, -4.991, 21.279], [-0.007, -7.108, 21.266]]}, "structure_relaxed_in_r2scan": {"lattice_angstrom": [[-8.027, 0.0, 0.0], [2.007, -10.427, 0.0], [-1.004, 1.422, 37.394]], "species": ["B", "B", "B", "B", "B", "B", "B", "B", "B", "B", "B", "B", "B", "B", "B", "B", "B", "B", "B", "B", "Ni", "Ni", "Ni", "Ni", "Ni", "Ni", "Ni", "Ni", "Ni", "Ni", "Ni", "Ni", "Ni", "Ni", "Ni", "Ni", "Ni", "Ni", "Ni", "Ni", "Ge", "Ge", "Ge", "Ge", "Ge", "Ge", "Ge", "Ge", "Ge", "Ge", "Ge", "Ge", "Ge", "Ge", "Ge", "Ge", "Ge", "Ge", "Ge", "Ge", "Ge", "Ge", "Ge", "Ge", "Ge", "Ge", "Ge", "Ge", "Ge", "Ge", "Ge", "Ge", "Ge", "Ge", "Ge", "Ge", "Ge", "Ge", "Ge", "Ge", "Ge", "Ge", "Ge", "Ge", "Ge", "Ge", "Ge", "Ge", "Ge", "Ge", "Ge", "Ge", "Ge", "Ge", "Ge", "Ge", "Ge", "Ge", "Ge", "Ge", "Ge", "Ge", "Ge", "Ge", "Ge", "Ge", "Ge", "Ge", "Ge", "Ge", "Ge", "Ge", "Ge", "Ge", "Ge", "Ge", "Ge", "Ge", "Ge", "Ge", "Ge", "Ge", "Ge", "Ge", "Ge", "Ge", "Ge", "Ge", "Ge", "Ge", "Ge", "Ge", "Ni", "Ni", "Ni", "Ni", "Ni", "Ni", "Ni", "Ni", "Ni", "Ni", "Ni", "Ni", "Ni", "Ni", "Ni", "Ni", "Ni", "Ni", "Ni", "Ni", "B", "B", "B", "B", "B", "B", "B", "B", "B", "B", "B", "B", "B", "B", "B", "B", "B", "B", "B", "B", "Ni", "Ni", "Ni", "Ni", "Ni", "Ni", "Ni", "Ni", "Ni", "Ni", "Ni", "Ni", "Ni", "Ni", "Ni", "Ni", "Ni", "Ni", "Ni", "Ni", "B", "B", "B", "B", "B", "B", "B", "B", "B", "B", "B", "B", "B", "B", "B", "B", "B", "B", "B", "B", "Ni", "Ni", "Ni", "Ni", "Ni", "Ni", "Ni", "Ni", "Ni", "Ni", "Ni", "Ni", "Ni", "Ni", "Ni", "Ni", "Ni", "Ni", "Ni", "Ni"], "cartesian_positions_angstrom": [[-5.023, -8.518, -15.535], [-1.01, -8.518, -15.535], [1.0, -6.418, -15.522], [-3.013, -6.418, -15.522], [-5.013, -0.21, -15.514], [-1.0, -0.21, -15.514], [-7.024, -2.275, -15.481], [-1.007, -4.341, -15.495], [-3.01, -2.275, -15.481], [-5.02, -4.341, -15.495], [-0.006, -7.472, -14.515], [-4.019, -7.472, -14.515], [-2.013, -9.554, -14.526], [-6.027, -9.554, -14.526], [-2.009, -5.399, -14.464], [-6.022, -5.399, -14.464], [-6.001, -1.265, -14.443], [-1.988, -1.265, -14.443], [-0.013, -3.286, -14.421], [-4.026, -3.286, -14.421], [-6.026, -7.459, -14.004], [-2.012, -7.458, -14.004], [-4.018, -9.609, -13.989], [-0.005, -9.609, -13.989], [-0.002, -5.353, -13.953], [0.014, -1.202, -13.935], [-4.0, -1.202, -13.935], [-4.015, -5.353, -13.953], [-2.019, -3.355, -13.928], [-6.032, -3.355, -13.928], [-0.004, -7.49, -12.5], [-4.017, -7.49, -12.5], [-2.017, -9.447, -12.508], [-6.031, -9.446, -12.508], [-2.014, -5.442, -12.367], [-6.028, -5.442, -12.367], [-6.01, -1.393, -12.338], [-1.996, -1.393, -12.338], [-4.017, -3.224, -12.301], [-0.004, -3.224, -12.301], [-0.006, -9.607, -11.395], [-4.02, -9.607, -11.396], [-2.017, -7.488, -11.045], [-6.03, -7.488, -11.045], [-4.001, -1.051, -11.082], [0.012, -1.051, -11.082], [-4.027, -5.494, -11.094], [-0.014, -5.494, -11.094], [-6.023, -3.428, -11.022], [-2.01, -3.428, -11.022], [0.006, -9.253, -7.982], [-4.007, -9.253, -7.982], [-3.996, -6.807, -8.766], [0.018, -6.807, -8.766], [-4.007, -0.12, -8.707], [0.006, -0.12, -8.707], [-6.01, -3.484, -8.549], [-1.996, -3.483, -8.549], [-1.991, -5.795, -7.748], [-6.004, -5.795, -7.748], [-4.004, -2.338, -7.732], [0.01, -2.338, -7.732], [0.0, -2.317, -5.325], [0.0, -9.268, -5.325], [-4.013, -2.317, -5.325], [-4.013, -9.268, -5.325], [-6.02, -5.793, -5.325], [-2.007, -5.793, -5.325], [-6.02, -1.158, -4.506], [-6.02, -8.11, -4.506], [-2.007, -1.158, -4.506], [-2.007, -8.11, -4.506], [-4.013, -4.634, -4.506], [0.0, -4.634, -4.506], [-6.02, -1.158, -2.048], [-6.02, -8.11, -2.048], [-2.007, -1.158, -2.048], [-2.007, -8.11, -2.048], [-4.013, -4.634, -2.048], [0.0, -4.634, -2.048], [-4.013, 0.0, -1.229], [-4.013, -6.951, -1.229], [0.0, 0.0, -1.229], [0.0, -6.951, -1.229], [-2.007, -3.476, -1.229], [-6.02, -3.476, -1.229], [-4.013, 0.0, 1.229], [-4.013, -6.951, 1.229], [0.0, 0.0, 1.229], [0.0, -6.951, 1.229], [-2.007, -3.476, 1.229], [-6.02, -3.476, 1.229], [0.0, -9.268, 2.048], [-2.007, -5.793, 2.048], [-4.013, -9.268, 2.048], [-6.02, -5.793, 2.048], [0.0, -2.317, 2.048], [-4.013, -2.317, 2.048], [0.0, -9.268, 4.506], [-2.007, -5.793, 4.506], [-4.013, -9.268, 4.506], [-6.02, -5.793, 4.506], [0.0, -2.317, 4.506], [-4.013, -2.317, 4.506], [-6.02, -8.11, 5.325], [0.0, -4.634, 5.325], [-2.007, -8.11, 5.325], [-4.013, -4.634, 5.325], [-6.02, -1.158, 5.325], [-2.007, -1.158, 5.325], [-2.016, -8.083, 7.731], [-6.029, -8.083, 7.731], [-4.025, -4.626, 7.746], [-0.012, -4.626, 7.746], [-0.01, -6.936, 8.547], [-4.023, -6.936, 8.547], [-2.013, -10.301, 8.707], [-6.026, -10.301, 8.707], [-6.034, -3.612, 8.761], [-2.02, -3.612, 8.762], [-2.012, -1.168, 7.981], [-6.025, -1.167, 7.981], [0.001, -6.984, 11.018], [-4.012, -6.984, 11.018], [-6.009, -4.918, 11.09], [-1.996, -4.918, 11.09], [-6.035, -9.36, 11.078], [-2.022, -9.36, 11.078], [-4.008, -2.924, 11.04], [0.006, -2.924, 11.04], [-2.004, -0.804, 11.391], [-6.017, -0.804, 11.391], [-6.018, -7.183, 12.296], [-2.004, -7.183, 12.296], [-4.027, -9.018, 12.333], [-0.014, -9.018, 12.333], [0.004, -4.97, 12.362], [-4.009, -4.971, 12.362], [-4.006, -0.966, 12.503], [0.007, -0.966, 12.503], [-6.02, -2.921, 12.494], [-2.007, -2.921, 12.494], [-4.003, -7.056, 13.922], [0.01, -7.056, 13.922], [-2.023, -9.209, 13.929], [-6.037, -9.209, 13.929], [-2.009, -5.057, 13.948], [-6.022, -5.057, 13.948], [-6.018, -0.802, 13.983], [-2.005, -0.802, 13.983], [0.002, -2.953, 13.999], [-4.012, -2.953, 13.999], [-1.997, -7.124, 14.415], [-6.01, -7.124, 14.415], [-4.036, -9.146, 14.438], [-0.022, -9.146, 14.438], [-0.001, -5.012, 14.459], [-4.014, -5.012, 14.459], [-4.01, -0.856, 14.52], [0.003, -0.856, 14.52], [-6.018, -2.938, 14.509], [-2.005, -2.938, 14.509], [-3.013, -8.136, 15.475], [-1.003, -6.069, 15.489], [1.001, -8.136, 15.475], [-5.016, -6.069, 15.489], [-5.024, -10.2, 15.508], [-1.011, -10.2, 15.508], [-7.024, -3.992, 15.516], [-3.011, -3.992, 15.516], [-1.001, -1.892, 15.529], [-5.014, -1.892, 15.529], [-3.001, -1.886, 16.107], [-1.008, -8.134, 16.077], [-3.022, -10.214, 16.09], [-7.014, -1.886, 16.107], [-1.006, -3.985, 16.101], [-3.008, -6.07, 16.082], [-5.021, -8.134, 16.077], [0.991, -10.214, 16.09], [-5.019, -3.985, 16.101], [1.005, -6.07, 16.082], [-3.008, -3.971, 17.608], [-1.012, -10.224, 17.604], [-5.014, -1.886, 17.615], [-7.022, -3.971, 17.608], [-1.003, -6.062, 17.6], [-3.013, -8.144, 17.598], [-5.025, -10.224, 17.604], [-1.001, -1.886, 17.615], [-5.016, -6.062, 17.6], [1.0, -8.144, 17.598], [-3.011, -1.884, 18.198], [-1.006, -8.146, 18.184], [-3.014, -10.228, 18.188], [-7.024, -1.884, 18.198], [-1.004, -3.972, 18.193], [-3.011, -6.059, 18.18], [-5.02, -8.146, 18.184], [1.0, -10.228, 18.188], [-5.017, -3.972, 18.193], [1.002, -6.059, 18.18], [-4.016, -2.929, 19.207], [-2.007, -9.187, 19.199], [-6.021, -0.842, 19.203], [-0.003, -2.929, 19.207], [-2.01, -5.016, 19.194], [-4.017, -7.104, 19.189], [-6.02, -9.187, 19.199], [-2.007, -0.842, 19.203], [-6.024, -5.016, 19.194], [-0.003, -7.104, 19.189], [-4.014, -0.844, 19.789], [-2.013, -7.102, 19.772], [-4.009, -9.191, 19.783], [-0.001, -0.844, 19.789], [-2.011, -2.926, 19.787], [-4.019, -5.017, 19.779], [-6.026, -7.102, 19.772], [0.004, -9.191, 19.783], [-6.024, -2.926, 19.787], [-0.006, -5.017, 19.779], [-4.019, -2.918, 21.305], [-1.999, -9.201, 21.297], [-6.02, -0.854, 21.31], [-0.006, -2.918, 21.305], [-2.008, -5.004, 21.287], [-4.027, -7.102, 21.28], [-6.012, -9.201, 21.297], [-2.007, -0.854, 21.31], [-6.022, -5.004, 21.287], [-0.013, -7.102, 21.28]]}}, {"contact_face": "(010)", "contact_strains_percent": [5.6, -2.8], "area_angstrom2": 97.6, "formula": "B66Ge106Ni89", "electron_barrier_eV": 0.55, "hole_barrier_eV": 0.11, "interface_energy_J_per_m2": 0.73, "rough_electron_barriers_at_the_semiconductors_upper_and_lower_faces_from_the_field_in_its_middle_eV": [0.6, 0.49], "depth_of_the_deepest_atom_whose_bonding_differs_from_the_bulks_angstrom": 4.1, "k_mesh": [4, 2, 1], "largest_force_eV_per_angstrom": 0.064, "relaxation_settled": true, "thickest_mixed_layer_angstrom": 1.5, "contact_atoms": 155, "contact_atoms_over_3.6_angstrom_from_the_semiconductors": 107, "structure_from_the_learned_potential": {"lattice_angstrom": [[0.0, 6.951, 0.0], [-14.047, -3.476, 0.0], [4.283, -2.6, 37.052]], "species": ["B", "B", "B", "B", "B", "B", "B", "B", "B", "B", "B", "B", "B", "B", "B", "B", "B", "B", "B", "B", "B", "B", "Ni", "Ni", "Ni", "Ni", "Ni", "Ni", "Ni", "Ni", "Ni", "Ni", "Ni", "Ni", "Ni", "Ni", "Ni", "Ni", "Ni", "Ni", "Ni", "Ni", "Ni", "Ni", "Ge", "Ge", "Ge", "Ge", "Ge", "Ge", "Ge", "Ge", "Ge", "Ge", "Ge", "Ni", "Ge", "Ge", "Ge", "Ge", "Ge", "Ge", "Ge", "Ge", "Ge", "Ge", "Ge", "Ge", "Ge", "Ge", "Ge", "Ge", "Ge", "Ge", "Ge", "Ge", "Ge", "Ge", "Ge", "Ge", "Ge", "Ge", "Ge", "Ge", "Ge", "Ge", "Ge", "Ge", "Ge", "Ge", "Ge", "Ge", "Ge", "Ge", "Ge", "Ge", "Ge", "Ge", "Ge", "Ge", "Ge", "Ge", "Ge", "Ge", "Ge", "Ge", "Ge", "Ge", "Ge", "Ge", "Ge", "Ge", "Ge", "Ge", "Ge", "Ge", "Ge", "Ge", "Ge", "Ge", "Ge", "Ge", "Ge", "Ge", "Ge", "Ge", "Ge", "Ge", "Ge", "Ge", "Ge", "Ge", "Ge", "Ge", "Ge", "Ge", "Ge", "Ge", "Ge", "Ge", "Ge", "Ge", "Ge", "Ge", "Ge", "Ge", "Ge", "Ge", "Ge", "Ge", "Ge", "Ni", "Ni", "Ni", "Ni", "Ni", "Ni", "Ni", "Ni", "Ni", "Ni", "Ni", "Ni", "Ni", "Ni", "Ni", "Ni", "Ni", "Ni", "Ni", "Ni", "Ni", "Ni", "B", "B", "B", "B", "B", "B", "B", "B", "B", "B", "B", "B", "B", "B", "B", "B", "B", "B", "B", "B", "B", "B", "Ni", "Ni", "Ni", "Ni", "Ni", "Ni", "Ni", "Ni", "Ni", "Ni", "Ni", "Ni", "Ni", "Ni", "Ni", "Ni", "Ni", "Ni", "Ni", "Ni", "Ni", "Ni", "B", "B", "B", "B", "B", "B", "B", "B", "B", "B", "B", "B", "B", "B", "B", "B", "B", "B", "B", "B", "B", "B", "Ni", "Ni", "Ni", "Ni", "Ni", "Ni", "Ni", "Ni", "Ni", "Ni", "Ni", "Ni", "Ni", "Ni", "Ni", "Ni", "Ni", "Ni", "Ni", "Ni", "Ni", "Ni"], "cartesian_positions_angstrom": [[-3.673, 0.582, -15.432], [-13.876, 2.439, -15.449], [-2.398, 4.669, -15.436], [-12.582, -0.396, -15.425], [-11.316, 3.7, -15.417], [-4.941, 3.44, -15.409], [-1.101, 1.829, -15.441], [-6.221, -0.664, -15.393], [-10.054, 0.865, -15.368], [-7.493, 2.172, -15.357], [-8.764, -1.953, -15.352], [-0.469, 0.403, -14.496], [-1.734, 3.248, -14.465], [-3.04, 6.101, -14.456], [-13.238, 1.025, -14.413], [-4.301, 2.014, -14.41], [-11.94, -1.845, -14.406], [-6.846, 0.789, -14.371], [-5.571, 4.885, -14.377], [-9.423, -0.559, -14.371], [-8.114, 3.596, -14.373], [-10.708, 2.255, -14.375], [-12.611, 3.068, -13.956], [-4.941, -0.02, -13.922], [-2.4, 1.189, -13.928], [-13.826, -1.038, -13.925], [-1.13, 5.312, -13.941], [-3.668, 4.029, -13.904], [-10.04, 4.231, -13.883], [-6.193, 2.89, -13.884], [-11.342, 0.184, -13.875], [-7.472, -1.197, -13.852], [-8.786, 1.513, -13.816], [-1.685, 3.233, -12.495], [-0.46, 0.402, -12.505], [-3.129, 6.074, -12.439], [-13.271, 1.053, -12.38], [-9.509, -0.742, -12.341], [-6.71, 0.939, -12.33], [-4.307, 2.002, -12.362], [-11.88, -1.988, -12.337], [-8.022, 3.754, -12.321], [-5.55, 4.969, -12.312], [-10.875, 2.215, -12.306], [-1.217, 5.398, -11.418], [-13.823, -1.161, -11.375], [-2.356, 1.185, -11.291], [-8.784, 1.514, -11.302], [-3.6, 4.002, -11.222], [-7.485, -1.072, -11.166], [-11.384, 0.123, -11.168], [-6.154, 2.963, -11.091], [-4.864, 0.004, -11.088], [-10.01, 4.141, -11.096], [-12.767, 3.066, -11.045], [-14.204, 0.563, -9.946], [-2.146, 3.476, -8.856], [-2.009, 1.146, -7.948], [-13.855, 3.566, -8.699], [-7.991, -0.052, -8.755], [-11.967, 0.079, -8.684], [-4.115, -0.038, -8.654], [-9.996, 3.592, -8.625], [-6.06, 3.38, -8.604], [-9.969, 1.225, -7.835], [-4.059, 4.606, -7.8], [-7.994, 4.643, -7.758], [-11.954, -2.197, -7.749], [-6.063, 1.103, -7.75], [0.048, 4.781, -7.758], [-8.027, 4.634, -5.325], [-4.013, 4.634, -5.325], [-6.02, 1.158, -5.325], [0.0, 4.634, -5.325], [-2.007, 1.158, -5.325], [-10.033, 1.158, -5.325], [-12.04, -2.317, -5.325], [-6.02, -1.158, -4.506], [-2.007, 5.793, -4.506], [-4.013, 2.317, -4.506], [-12.04, 2.317, -4.506], [0.0, 2.317, -4.506], [-8.027, 2.317, -4.506], [-10.033, -1.158, -4.506], [-6.02, -1.158, -2.048], [-2.007, 5.793, -2.048], [-4.013, 2.317, -2.048], [-12.04, 2.317, -2.048], [0.0, 2.317, -2.048], [-8.027, 2.317, -2.048], [-10.033, -1.158, -2.048], [-4.013, 0.0, -1.229], [0.0, 6.951, -1.229], [-2.007, 3.476, -1.229], [-10.033, 3.476, -1.229], [-12.04, 0.0, -1.229], [-6.02, 3.476, -1.229], [-8.027, 0.0, -1.229], [-4.013, 0.0, 1.229], [0.0, 6.951, 1.229], [-2.007, 3.476, 1.229], [-10.033, 3.476, 1.229], [-12.04, 0.0, 1.229], [-6.02, 3.476, 1.229], [-8.027, 0.0, 1.229], [-2.007, 1.158, 2.048], [-12.04, -2.317, 2.048], [0.0, 4.634, 2.048], [-8.027, 4.634, 2.048], [-10.033, 1.158, 2.048], [-4.013, 4.634, 2.048], [-6.02, 1.158, 2.048], [-2.007, 1.158, 4.506], [-12.04, -2.317, 4.506], [0.0, 4.634, 4.506], [-8.027, 4.634, 4.506], [-10.033, 1.158, 4.506], [-4.013, 4.634, 4.506], [-6.02, 1.158, 4.506], [0.0, 2.317, 5.325], [-10.033, -1.158, 5.325], [-12.04, 2.317, 5.325], [-6.02, -1.158, 5.325], [-8.027, 2.317, 5.325], [-2.007, 5.793, 5.325], [-4.013, 2.317, 5.325], [-11.993, 2.385, 7.755], [-6.036, -1.22, 7.752], [-8.073, 2.297, 7.837], [-4.071, 2.278, 7.75], [-14.05, -1.12, 7.862], [-10.018, -1.104, 7.749], [-7.997, -0.072, 8.645], [-11.977, 0.1, 8.615], [-6.066, 3.427, 8.61], [-13.952, -3.466, 8.695], [-4.131, 0.003, 8.668], [-10.04, 3.595, 8.673], [-2.019, 5.744, 7.947], [-2.112, 3.34, 8.802], [-7.717, -0.722, 11.1], [-4.993, 0.39, 11.057], [-11.601, 0.462, 11.084], [-12.966, 3.454, 11.095], [-6.257, 3.322, 11.104], [-2.482, 1.78, 11.051], [-10.218, -2.507, 11.112], [-8.984, 1.874, 11.322], [-0.003, 2.846, 11.337], [-1.349, 5.732, 11.287], [-3.795, 4.502, 11.242], [-6.873, 1.275, 12.272], [-8.172, 4.121, 12.279], [-9.738, -0.378, 12.29], [-5.78, -1.535, 12.286], [-13.451, 1.437, 12.364], [-12.111, -1.61, 12.312], [-11.087, 2.517, 12.304], [-4.398, 2.367, 12.33], [-0.729, 0.848, 12.43], [-3.186, -0.314, 12.423], [-1.907, 3.68, 12.494], [-8.967, 1.897, 13.793], [-10.225, -2.362, 13.834], [-6.349, 3.259, 13.838], [-7.684, -0.806, 13.828], [-11.543, 0.541, 13.858], [-3.872, 4.494, 13.863], [0.015, 2.844, 13.899], [-12.835, -3.486, 13.902], [-1.305, 5.719, 13.908], [-5.112, 0.377, 13.9], [-2.57, 1.645, 13.945], [-8.286, 3.984, 14.33], [-7.022, 1.181, 14.336], [-9.615, -0.174, 14.333], [-10.902, 2.635, 14.345], [-12.139, -1.462, 14.366], [-5.766, -1.663, 14.35], [-13.435, 1.417, 14.393], [-4.476, 2.427, 14.383], [-0.672, 0.81, 14.437], [-3.21, -0.426, 14.423], [-1.938, 3.669, 14.454], [-10.245, 1.25, 15.332], [-8.953, -1.569, 15.313], [-7.664, 2.571, 15.323], [-11.51, -2.866, 15.365], [-6.408, -0.263, 15.364], [-12.78, -0.005, 15.396], [-5.124, 3.849, 15.38], [-3.854, 0.997, 15.413], [-2.587, 5.09, 15.412], [-0.025, 6.322, 15.414], [-1.287, 2.242, 15.426], [-9.581, 3.311, 15.906], [-8.32, 0.517, 15.906], [-7.035, 4.628, 15.912], [-12.15, 2.053, 15.939], [-10.863, -0.799, 15.916], [-0.654, 4.288, 15.976], [-13.419, -2.036, 15.964], [-3.226, 3.041, 15.98], [-1.941, 0.176, 15.986], [-5.764, 1.783, 15.939], [-4.497, -1.078, 15.96], [-7.67, 2.563, 17.43], [-6.407, -0.279, 17.449], [-5.135, 3.827, 17.466], [-10.226, 1.274, 17.427], [-8.948, -1.56, 17.42], [-12.779, 0.012, 17.459], [-11.497, -2.837, 17.44], [-1.303, 2.231, 17.489], [-0.02, 6.336, 17.477], [-3.86, 0.976, 17.484], [-2.586, 5.079, 17.489], [-9.581, 3.336, 17.986], [-8.311, 0.499, 17.99], [-7.036, 4.611, 18.004], [-12.145, 2.07, 18.011], [-10.863, -0.777, 17.996], [-0.666, 4.286, 18.041], [-13.427, -2.037, 18.026], [-3.223, 3.028, 18.051], [-1.947, 0.181, 18.051], [-5.763, 1.768, 18.025], [-4.497, -1.079, 18.041], [-8.945, 1.917, 18.971], [-7.679, -0.93, 18.984], [-6.403, 3.179, 19.002], [-11.499, 0.654, 18.978], [-10.219, -2.191, 18.973], [-0.017, 2.869, 19.005], [-12.778, -3.452, 18.992], [-2.582, 1.609, 19.03], [-1.303, 5.715, 19.02], [-5.134, 0.335, 19.022], [-3.863, 4.449, 19.032], [-10.858, 2.71, 19.536], [-9.584, -0.138, 19.533], [-8.305, 3.968, 19.544], [-13.428, 1.449, 19.556], [-12.142, -1.402, 19.545], [-1.946, 3.669, 19.586], [-0.662, 0.818, 19.574], [-4.492, 2.389, 19.594], [-3.22, -0.444, 19.597], [-7.035, 1.117, 19.558], [-5.769, -1.725, 19.58], [-8.938, 1.925, 21.045], [-7.677, -0.947, 21.071], [-6.396, 3.167, 21.092], [-11.517, 0.646, 21.041], [-10.217, -2.191, 21.052], [-0.029, 2.862, 21.07], [-12.787, -3.456, 21.061], [-2.574, 1.632, 21.108], [-1.302, 5.731, 21.091], [-5.126, 0.31, 21.106], [-3.861, 4.463, 21.114]]}, "structure_relaxed_in_r2scan": {"lattice_angstrom": [[0.0, 6.951, 0.0], [-14.047, -3.476, 0.0], [4.284, -2.608, 37.046]], "species": ["B", "B", "B", "B", "B", "B", "B", "B", "B", "B", "B", "B", "B", "B", "B", "B", "B", "B", "B", "B", "B", "B", "Ni", "Ni", "Ni", "Ni", "Ni", "Ni", "Ni", "Ni", "Ni", "Ni", "Ni", "Ni", "Ni", "Ni", "Ni", "Ni", "Ni", "Ni", "Ni", "Ni", "Ni", "Ni", "Ge", "Ge", "Ge", "Ge", "Ge", "Ge", "Ge", "Ge", "Ge", "Ge", "Ge", "Ni", "Ge", "Ge", "Ge", "Ge", "Ge", "Ge", "Ge", "Ge", "Ge", "Ge", "Ge", "Ge", "Ge", "Ge", "Ge", "Ge", "Ge", "Ge", "Ge", "Ge", "Ge", "Ge", "Ge", "Ge", "Ge", "Ge", "Ge", "Ge", "Ge", "Ge", "Ge", "Ge", "Ge", "Ge", "Ge", "Ge", "Ge", "Ge", "Ge", "Ge", "Ge", "Ge", "Ge", "Ge", "Ge", "Ge", "Ge", "Ge", "Ge", "Ge", "Ge", "Ge", "Ge", "Ge", "Ge", "Ge", "Ge", "Ge", "Ge", "Ge", "Ge", "Ge", "Ge", "Ge", "Ge", "Ge", "Ge", "Ge", "Ge", "Ge", "Ge", "Ge", "Ge", "Ge", "Ge", "Ge", "Ge", "Ge", "Ge", "Ge", "Ge", "Ge", "Ge", "Ge", "Ge", "Ge", "Ge", "Ge", "Ge", "Ge", "Ge", "Ge", "Ge", "Ge", "Ge", "Ni", "Ni", "Ni", "Ni", "Ni", "Ni", "Ni", "Ni", "Ni", "Ni", "Ni", "Ni", "Ni", "Ni", "Ni", "Ni", "Ni", "Ni", "Ni", "Ni", "Ni", "Ni", "B", "B", "B", "B", "B", "B", "B", "B", "B", "B", "B", "B", "B", "B", "B", "B", "B", "B", "B", "B", "B", "B", "Ni", "Ni", "Ni", "Ni", "Ni", "Ni", "Ni", "Ni", "Ni", "Ni", "Ni", "Ni", "Ni", "Ni", "Ni", "Ni", "Ni", "Ni", "Ni", "Ni", "Ni", "Ni", "B", "B", "B", "B", "B", "B", "B", "B", "B", "B", "B", "B", "B", "B", "B", "B", "B", "B", "B", "B", "B", "B", "Ni", "Ni", "Ni", "Ni", "Ni", "Ni", "Ni", "Ni", "Ni", "Ni", "Ni", "Ni", "Ni", "Ni", "Ni", "Ni", "Ni", "Ni", "Ni", "Ni", "Ni", "Ni"], "cartesian_positions_angstrom": [[-3.676, 0.577, -15.415], [-13.875, 2.446, -15.423], [-2.4, 4.672, -15.41], [-12.585, -0.384, -15.403], [-11.32, 3.708, -15.391], [-4.942, 3.438, -15.392], [-1.095, 1.837, -15.417], [-6.22, -0.658, -15.38], [-10.057, 0.867, -15.358], [-7.49, 2.182, -15.351], [-8.766, -1.945, -15.352], [-0.467, 0.41, -14.481], [-1.729, 3.253, -14.441], [-3.046, 6.094, -14.439], [-13.241, 1.035, -14.382], [-4.31, 2.005, -14.399], [-11.934, -1.834, -14.39], [-6.845, 0.789, -14.363], [-5.577, 4.884, -14.357], [-9.432, -0.557, -14.36], [-8.111, 3.607, -14.357], [-10.706, 2.27, -14.368], [-12.613, 3.068, -13.933], [-4.941, -0.019, -13.912], [-2.4, 1.189, -13.915], [-13.826, -1.029, -13.907], [-1.125, 5.315, -13.922], [-3.672, 4.021, -13.892], [-10.034, 4.271, -13.883], [-6.203, 2.88, -13.874], [-11.341, 0.21, -13.857], [-7.481, -1.221, -13.87], [-8.783, 1.529, -13.836], [-1.669, 3.242, -12.456], [-0.455, 0.427, -12.494], [-3.145, 6.036, -12.416], [-13.239, 1.068, -12.332], [-9.504, -0.731, -12.326], [-6.705, 0.913, -12.309], [-4.358, 1.992, -12.355], [-11.857, -1.959, -12.337], [-8.021, 3.781, -12.299], [-5.58, 4.984, -12.29], [-10.865, 2.256, -12.304], [-1.201, 5.422, -11.415], [-13.794, -1.17, -11.334], [-2.388, 1.176, -11.369], [-8.79, 1.538, -11.371], [-3.63, 3.979, -11.229], [-7.511, -1.043, -11.102], [-11.349, 0.156, -11.152], [-6.172, 2.963, -11.065], [-4.866, -0.003, -11.049], [-10.003, 4.157, -11.068], [-12.762, 3.108, -11.03], [-14.208, 0.576, -9.929], [-2.216, 3.478, -8.977], [-2.025, 1.15, -8.005], [-13.831, 3.583, -8.704], [-7.967, -0.078, -8.721], [-11.946, 0.077, -8.702], [-4.132, -0.043, -8.652], [-9.988, 3.596, -8.622], [-6.056, 3.38, -8.602], [-9.955, 1.217, -7.848], [-4.056, 4.6, -7.797], [-7.99, 4.633, -7.745], [-11.942, -2.192, -7.742], [-6.057, 1.107, -7.738], [0.101, 4.798, -7.777], [-8.027, 4.634, -5.325], [-4.013, 4.634, -5.325], [-6.02, 1.158, -5.325], [0.0, 4.634, -5.325], [-2.007, 1.158, -5.325], [-10.033, 1.158, -5.325], [-12.04, -2.317, -5.325], [-6.02, -1.158, -4.506], [-2.007, 5.793, -4.506], [-4.013, 2.317, -4.506], [-12.04, 2.317, -4.506], [0.0, 2.317, -4.506], [-8.027, 2.317, -4.506], [-10.033, -1.158, -4.506], [-6.02, -1.158, -2.048], [-2.007, 5.793, -2.048], [-4.013, 2.317, -2.048], [-12.04, 2.317, -2.048], [0.0, 2.317, -2.048], [-8.027, 2.317, -2.048], [-10.033, -1.158, -2.048], [-4.013, 0.0, -1.229], [0.0, 6.951, -1.229], [-2.007, 3.476, -1.229], [-10.033, 3.476, -1.229], [-12.04, 0.0, -1.229], [-6.02, 3.476, -1.229], [-8.027, 0.0, -1.229], [-4.013, 0.0, 1.229], [0.0, 6.951, 1.229], [-2.007, 3.476, 1.229], [-10.033, 3.476, 1.229], [-12.04, 0.0, 1.229], [-6.02, 3.476, 1.229], [-8.027, 0.0, 1.229], [-2.007, 1.158, 2.048], [-12.04, -2.317, 2.048], [0.0, 4.634, 2.048], [-8.027, 4.634, 2.048], [-10.033, 1.158, 2.048], [-4.013, 4.634, 2.048], [-6.02, 1.158, 2.048], [-2.007, 1.158, 4.506], [-12.04, -2.317, 4.506], [0.0, 4.634, 4.506], [-8.027, 4.634, 4.506], [-10.033, 1.158, 4.506], [-4.013, 4.634, 4.506], [-6.02, 1.158, 4.506], [0.0, 2.317, 5.325], [-10.033, -1.158, 5.325], [-12.04, 2.317, 5.325], [-6.02, -1.158, 5.325], [-8.027, 2.317, 5.325], [-2.007, 5.793, 5.325], [-4.013, 2.317, 5.325], [-11.999, 2.378, 7.748], [-6.044, -1.221, 7.742], [-8.089, 2.286, 7.852], [-4.098, 2.275, 7.74], [-14.057, -1.104, 7.881], [-10.034, -1.117, 7.737], [-8.009, -0.098, 8.626], [-11.977, 0.098, 8.614], [-6.082, 3.419, 8.602], [-13.927, -3.451, 8.695], [-4.152, -0.0, 8.669], [-10.061, 3.59, 8.651], [-2.022, 5.756, 8.008], [-2.161, 3.315, 8.791], [-7.715, -0.724, 11.054], [-5.003, 0.368, 11.036], [-11.578, 0.462, 11.055], [-12.968, 3.465, 11.059], [-6.274, 3.305, 11.076], [-2.482, 1.852, 11.023], [-10.175, -2.529, 11.049], [-8.981, 1.877, 11.409], [0.049, 2.808, 11.439], [-1.342, 5.727, 11.324], [-3.816, 4.49, 11.285], [-6.883, 1.245, 12.261], [-8.171, 4.119, 12.263], [-9.717, -0.375, 12.267], [-5.812, -1.559, 12.275], [-13.418, 1.441, 12.338], [-12.036, -1.638, 12.282], [-11.089, 2.532, 12.281], [-4.433, 2.349, 12.312], [-0.758, 0.836, 12.408], [-3.186, -0.312, 12.391], [-1.892, 3.69, 12.477], [-8.961, 1.904, 13.823], [-10.209, -2.326, 13.848], [-6.353, 3.245, 13.821], [-7.684, -0.841, 13.832], [-11.533, 0.54, 13.834], [-3.869, 4.497, 13.858], [0.026, 2.834, 13.901], [-12.834, -3.484, 13.878], [-1.3, 5.722, 13.896], [-5.116, 0.376, 13.878], [-2.567, 1.651, 13.92], [-8.274, 3.986, 14.322], [-7.02, 1.172, 14.328], [-9.615, -0.179, 14.32], [-10.905, 2.643, 14.335], [-12.125, -1.464, 14.349], [-5.772, -1.669, 14.336], [-13.426, 1.422, 14.377], [-4.481, 2.413, 14.366], [-0.671, 0.81, 14.425], [-3.207, -0.423, 14.399], [-1.934, 3.67, 14.446], [-10.251, 1.243, 15.321], [-8.946, -1.573, 15.317], [-7.655, 2.571, 15.318], [-11.511, -2.869, 15.346], [-6.404, -0.264, 15.345], [-12.77, 0.002, 15.382], [-5.122, 3.84, 15.362], [-3.852, 0.991, 15.383], [-2.586, 5.092, 15.393], [-0.015, 6.328, 15.395], [-1.289, 2.237, 15.405], [-9.581, 3.32, 15.906], [-8.321, 0.496, 15.904], [-7.025, 4.614, 15.925], [-12.147, 2.049, 15.95], [-10.866, -0.788, 15.93], [-0.649, 4.3, 15.973], [-13.414, -2.033, 15.962], [-3.228, 3.028, 15.975], [-1.943, 0.178, 15.984], [-5.76, 1.78, 15.943], [-4.497, -1.08, 15.952], [-7.671, 2.56, 17.415], [-6.406, -0.274, 17.432], [-5.131, 3.821, 17.447], [-10.223, 1.265, 17.416], [-8.946, -1.569, 17.413], [-12.78, 0.008, 17.449], [-11.501, -2.842, 17.427], [-1.3, 2.238, 17.463], [-0.017, 6.346, 17.459], [-3.859, 0.968, 17.461], [-2.584, 5.077, 17.462], [-9.582, 3.332, 17.988], [-8.31, 0.494, 17.991], [-7.035, 4.606, 18.007], [-12.14, 2.07, 18.017], [-10.861, -0.782, 18.005], [-0.665, 4.285, 18.035], [-13.424, -2.037, 18.026], [-3.22, 3.03, 18.047], [-1.944, 0.182, 18.044], [-5.764, 1.765, 18.026], [-4.495, -1.082, 18.037], [-8.944, 1.914, 18.968], [-7.675, -0.931, 18.982], [-6.402, 3.18, 19.0], [-11.499, 0.649, 18.981], [-10.221, -2.199, 18.973], [-0.022, 2.863, 19.002], [-12.777, -3.457, 18.994], [-2.58, 1.609, 19.018], [-1.302, 5.713, 19.009], [-5.132, 0.334, 19.016], [-3.862, 4.452, 19.024], [-10.857, 2.706, 19.558], [-9.586, -0.134, 19.553], [-8.306, 3.967, 19.561], [-13.427, 1.438, 19.565], [-12.144, -1.412, 19.565], [-1.946, 3.674, 19.593], [-0.658, 0.812, 19.581], [-4.491, 2.392, 19.597], [-3.222, -0.435, 19.601], [-7.033, 1.106, 19.572], [-5.769, -1.724, 19.593], [-8.933, 1.927, 21.045], [-7.679, -0.95, 21.067], [-6.404, 3.168, 21.076], [-11.516, 0.64, 21.043], [-10.214, -2.19, 21.051], [-0.034, 2.86, 21.064], [-12.787, -3.467, 21.063], [-2.565, 1.617, 21.094], [-1.3, 5.726, 21.074], [-5.126, 0.331, 21.103], [-3.862, 4.458, 21.109]]}}, {"contact_face": "(001)", "contact_strains_percent": [3.2, -4.9], "area_angstrom2": 83.7, "formula": "B71Ge85Ni81", "electron_barrier_eV": 0.57, "hole_barrier_eV": 0.08, "interface_energy_J_per_m2": 1.02, "k_mesh": [4, 2, 1], "largest_force_eV_per_angstrom": 0.08, "relaxation_settled": true, "thickest_mixed_layer_angstrom": 0.3, "contact_atoms": 152, "contact_atoms_over_3.6_angstrom_from_the_semiconductors": 96, "structure_from_the_learned_potential": {"lattice_angstrom": [[0.0, 6.951, 0.0], [-12.04, 0.0, 0.0], [-0.833, 1.946, 37.918]], "species": ["B", "Ni", "Ni", "B", "Ni", "B", "Ni", "Ni", "Ni", "Ni", "B", "B", "B", "Ni", "B", "B", "Ni", "Ni", "Ni", "Ni", "Ni", "Ni", "Ni", "Ni", "B", "B", "B", "B", "B", "B", "B", "B", "Ni", "Ni", "Ni", "Ni", "Ni", "Ni", "Ni", "Ni", "B", "B", "B", "Ge", "Ge", "Ge", "Ge", "Ge", "Ge", "Ge", "Ge", "Ge", "Ge", "Ge", "Ge", "Ge", "Ge", "Ge", "Ge", "Ge", "Ge", "Ge", "Ge", "Ge", "Ge", "Ge", "Ge", "Ge", "Ge", "Ge", "Ge", "Ge", "Ge", "Ge", "Ge", "Ge", "Ge", "Ge", "Ge", "Ge", "Ge", "Ge", "Ge", "Ge", "Ge", "Ge", "Ge", "Ge", "Ge", "Ge", "Ge", "Ge", "Ge", "Ge", "Ge", "Ge", "Ge", "Ge", "Ge", "Ge", "Ge", "Ge", "Ge", "Ge", "Ge", "Ge", "Ge", "Ge", "Ge", "Ge", "Ge", "Ge", "Ge", "Ge", "Ge", "Ge", "Ge", "Ge", "Ge", "Ge", "Ge", "Ge", "Ni", "Ge", "Ge", "Ge", "Ge", "Ge", "Ge", "B", "B", "B", "B", "Ni", "Ni", "Ni", "Ni", "Ni", "Ni", "Ni", "Ni", "B", "B", "B", "B", "B", "B", "B", "B", "Ni", "Ni", "Ni", "Ni", "Ni", "Ni", "Ni", "Ni", "B", "B", "B", "B", "Ni", "Ni", "Ni", "B", "B", "Ni", "Ni", "Ni", "B", "Ni", "B", "Ni", "B", "B", "B", "B", "B", "B", "B", "B", "Ni", "Ni", "Ni", "Ni", "Ni", "Ni", "Ni", "Ni", "B", "B", "B", "B", "B", "B", "B", "B", "Ni", "Ni", "Ni", "Ni", "Ni", "Ni", "Ni", "Ni", "B", "B", "B", "B", "B", "B", "B", "B", "Ni", "Ni", "Ni", "Ni", "Ni", "Ni", "Ni", "Ni", "B", "B", "B", "B", "B", "B", "B", "B", "Ni", "Ni", "Ni", "Ni", "Ni", "Ni", "Ni", "Ni"], "cartesian_positions_angstrom": [[-9.559, 2.893, -15.287], [-9.556, 4.889, -15.293], [-11.067, 1.404, -15.291], [-5.029, 6.367, -15.25], [-5.028, 1.419, -15.252], [-11.062, 6.356, -15.265], [-3.515, 4.888, -15.235], [-6.538, 4.9, -15.25], [-0.531, 4.885, -15.235], [-8.047, 1.416, -15.246], [-8.048, 6.376, -15.227], [-6.538, 2.902, -15.21], [-2.021, 6.371, -15.197], [-2.025, 1.426, -15.202], [-0.533, 2.891, -15.197], [-3.52, 2.895, -15.174], [-3.525, 6.894, -13.841], [-11.053, 3.401, -13.869], [-8.052, 3.449, -13.849], [-5.03, 3.406, -13.831], [-0.509, 6.895, -13.836], [-6.525, -0.047, -13.817], [-9.581, 6.858, -13.828], [-2.021, 3.423, -13.754], [-9.559, 1.914, -13.796], [-5.024, 5.41, -13.73], [-11.07, 5.396, -13.739], [-8.033, 5.446, -13.726], [-6.539, 1.985, -13.67], [-2.02, 5.462, -13.643], [-0.535, 1.972, -13.651], [-3.512, 1.974, -13.619], [-8.057, 1.447, -12.49], [-5.057, 1.406, -12.43], [-11.04, 1.411, -12.398], [-6.555, 4.945, -12.355], [-9.504, 4.907, -12.37], [-2.002, 1.411, -12.304], [-3.514, 4.974, -12.289], [-0.53, 4.962, -12.289], [-9.56, 2.851, -12.327], [-5.092, 6.352, -12.252], [-10.988, 6.331, -12.259], [-8.009, 6.475, -11.248], [-4.975, 3.389, -11.166], [-2.032, 3.453, -11.123], [-7.821, 3.336, -11.059], [-3.529, 0.107, -11.005], [-0.498, 0.092, -11.0], [-11.122, 3.445, -11.006], [-5.956, 3.437, -8.739], [-8.018, 6.88, -8.723], [-10.08, 3.463, -8.686], [-2.003, 3.477, -8.618], [-3.96, 6.937, -8.58], [-0.044, -0.01, -8.578], [-6.019, 1.129, -7.844], [-8.007, 4.593, -7.825], [-10.023, 1.133, -7.844], [-4.003, 4.614, -7.776], [-12.045, 4.621, -7.759], [-2.004, 1.182, -7.741], [-6.02, 1.158, -5.325], [-8.027, 4.634, -5.325], [-2.007, 1.158, -5.325], [-4.013, 4.634, -5.325], [-10.033, 1.158, -5.325], [0.0, 4.634, -5.325], [-4.013, 2.317, -4.506], [-6.02, 5.793, -4.506], [0.0, 2.317, -4.506], [-2.007, 5.793, -4.506], [-8.027, 2.317, -4.506], [-10.033, 5.793, -4.506], [-4.013, 2.317, -2.048], [-6.02, 5.793, -2.048], [0.0, 2.317, -2.048], [-2.007, 5.793, -2.048], [-8.027, 2.317, -2.048], [-10.033, 5.793, -2.048], [-2.007, 3.476, -1.229], [-4.013, 6.951, -1.229], [-10.033, 3.476, -1.229], [0.0, 6.951, -1.229], [-6.02, 3.476, -1.229], [-8.027, 6.951, -1.229], [-2.007, 3.476, 1.229], [-4.013, 6.951, 1.229], [-10.033, 3.476, 1.229], [0.0, 6.951, 1.229], [-6.02, 3.476, 1.229], [-8.027, 6.951, 1.229], [0.0, 4.634, 2.048], [-2.007, 1.158, 2.048], [-8.027, 4.634, 2.048], [-10.033, 1.158, 2.048], [-4.013, 4.634, 2.048], [-6.02, 1.158, 2.048], [0.0, 4.634, 4.506], [-2.007, 1.158, 4.506], [-8.027, 4.634, 4.506], [-10.033, 1.158, 4.506], [-4.013, 4.634, 4.506], [-6.02, 1.158, 4.506], [-10.033, 5.793, 5.325], [0.0, 2.317, 5.325], [-6.02, 5.793, 5.325], [-8.027, 2.317, 5.325], [-2.007, 5.793, 5.325], [-4.013, 2.317, 5.325], [-6.059, 5.779, 7.761], [-3.983, 2.294, 7.787], [-8.017, 2.283, 7.794], [-12.026, 2.316, 7.825], [-10.08, 5.842, 7.823], [-2.014, 5.798, 7.79], [-5.999, 3.442, 8.552], [-4.053, 6.915, 8.574], [-9.999, 3.514, 8.595], [-1.986, 3.498, 8.609], [-8.02, 6.931, 8.699], [-0.073, 0.028, 8.779], [-1.374, 6.547, 10.906], [-5.919, 3.151, 10.975], [-1.616, 4.031, 10.998], [-4.481, 6.849, 10.992], [-9.91, 3.794, 11.047], [-7.436, 6.916, 11.161], [-11.236, 0.232, 11.248], [-11.852, 3.26, 11.837], [-2.719, 0.468, 12.112], [-7.521, 3.929, 12.187], [-4.343, 3.89, 12.228], [-5.898, 5.312, 12.234], [-1.196, 1.864, 12.298], [-11.73, 5.208, 12.349], [-4.331, 1.891, 12.338], [-8.884, 5.384, 12.366], [-2.957, 5.362, 12.366], [-7.468, 1.933, 12.395], [-10.405, 1.941, 12.438], [-5.89, 1.35, 13.622], [-8.902, 1.322, 13.655], [-2.815, 1.363, 13.638], [-1.345, 4.82, 13.642], [-7.38, 4.855, 13.708], [-10.356, 4.843, 13.734], [-4.407, 4.85, 13.72], [-11.887, 1.334, 13.71], [-1.336, 6.812, 13.713], [-2.862, 3.372, 13.757], [-7.37, 6.868, 13.792], [-5.878, 3.363, 13.815], [-4.396, 6.863, 13.81], [-10.394, 6.851, 13.839], [-8.864, 3.362, 13.849], [-11.907, 3.359, 13.885], [-5.873, 0.421, 15.177], [-2.864, 0.419, 15.181], [-8.873, 0.415, 15.196], [-1.395, 3.886, 15.188], [-1.386, 1.874, 15.209], [-2.866, 5.372, 15.214], [-4.369, 1.899, 15.218], [-11.915, 0.4, 15.204], [-10.374, 3.887, 15.222], [-8.871, 5.374, 15.243], [-5.879, 5.374, 15.238], [-7.362, 1.892, 15.238], [-4.369, 3.894, 15.229], [-11.917, 5.37, 15.24], [-7.37, 3.897, 15.239], [-10.381, 1.886, 15.25], [-7.371, 4.843, 16.729], [-5.866, 1.362, 16.695], [-10.392, 4.839, 16.711], [-8.878, 1.36, 16.702], [-1.375, 4.834, 16.698], [-11.906, 1.356, 16.697], [-4.367, 4.843, 16.723], [-2.868, 1.358, 16.699], [-7.374, 6.84, 16.713], [-5.865, 3.359, 16.722], [-10.39, 6.831, 16.709], [-8.876, 3.357, 16.721], [-1.372, 6.831, 16.708], [-11.907, 3.354, 16.688], [-4.366, 6.84, 16.7], [-2.873, 3.359, 16.709], [-7.372, 3.894, 18.215], [-5.867, 0.421, 18.195], [-10.392, 3.888, 18.194], [-8.881, 0.419, 18.197], [-1.365, 3.893, 18.197], [-11.899, 0.414, 18.19], [-4.368, 3.896, 18.218], [-2.868, 0.42, 18.201], [-7.372, 1.897, 18.204], [-5.868, 5.376, 18.214], [-10.393, 1.895, 18.189], [-8.882, 5.374, 18.206], [-1.365, 1.896, 18.195], [-11.9, 5.367, 18.191], [-4.367, 1.897, 18.206], [-2.87, 5.372, 18.21], [-7.373, 4.837, 19.707], [-5.868, 1.363, 19.691], [-10.391, 4.838, 19.679], [-8.88, 1.36, 19.688], [-1.364, 4.831, 19.697], [-11.899, 1.36, 19.678], [-4.365, 4.835, 19.717], [-2.864, 1.358, 19.703], [-7.372, 6.835, 19.698], [-5.867, 3.36, 19.712], [-10.389, 6.832, 19.682], [-8.881, 3.357, 19.691], [-1.364, 6.83, 19.693], [-11.899, 3.354, 19.686], [-4.365, 6.834, 19.707], [-2.865, 3.358, 19.71], [-7.371, 3.896, 21.204], [-5.866, 0.416, 21.18], [-10.386, 3.884, 21.156], [-8.876, 0.422, 21.185], [-1.369, 3.893, 21.201], [-11.899, 0.411, 21.162], [-4.359, 3.897, 21.221], [-2.861, 0.416, 21.207], [-7.375, 1.9, 21.189], [-5.863, 5.372, 21.206], [-10.386, 1.892, 21.167], [-8.876, 5.372, 21.185], [-1.367, 1.892, 21.191], [-11.904, 5.368, 21.173], [-4.358, 1.898, 21.204], [-2.862, 5.368, 21.214]]}, "structure_relaxed_in_r2scan": {"lattice_angstrom": [[0.0, 6.951, 0.0], [-12.04, 0.0, 0.0], [-0.825, 1.932, 37.892]], "species": ["B", "Ni", "Ni", "B", "Ni", "B", "Ni", "Ni", "Ni", "Ni", "B", "B", "B", "Ni", "B", "B", "Ni", "Ni", "Ni", "Ni", "Ni", "Ni", "Ni", "Ni", "B", "B", "B", "B", "B", "B", "B", "B", "Ni", "Ni", "Ni", "Ni", "Ni", "Ni", "Ni", "Ni", "B", "B", "B", "Ge", "Ge", "Ge", "Ge", "Ge", "Ge", "Ge", "Ge", "Ge", "Ge", "Ge", "Ge", "Ge", "Ge", "Ge", "Ge", "Ge", "Ge", "Ge", "Ge", "Ge", "Ge", "Ge", "Ge", "Ge", "Ge", "Ge", "Ge", "Ge", "Ge", "Ge", "Ge", "Ge", "Ge", "Ge", "Ge", "Ge", "Ge", "Ge", "Ge", "Ge", "Ge", "Ge", "Ge", "Ge", "Ge", "Ge", "Ge", "Ge", "Ge", "Ge", "Ge", "Ge", "Ge", "Ge", "Ge", "Ge", "Ge", "Ge", "Ge", "Ge", "Ge", "Ge", "Ge", "Ge", "Ge", "Ge", "Ge", "Ge", "Ge", "Ge", "Ge", "Ge", "Ge", "Ge", "Ge", "Ge", "Ge", "Ge", "Ni", "Ge", "Ge", "Ge", "Ge", "Ge", "Ge", "B", "B", "B", "B", "Ni", "Ni", "Ni", "Ni", "Ni", "Ni", "Ni", "Ni", "B", "B", "B", "B", "B", "B", "B", "B", "Ni", "Ni", "Ni", "Ni", "Ni", "Ni", "Ni", "Ni", "B", "B", "B", "B", "Ni", "Ni", "Ni", "B", "B", "Ni", "Ni", "Ni", "B", "Ni", "B", "Ni", "B", "B", "B", "B", "B", "B", "B", "B", "Ni", "Ni", "Ni", "Ni", "Ni", "Ni", "Ni", "Ni", "B", "B", "B", "B", "B", "B", "B", "B", "Ni", "Ni", "Ni", "Ni", "Ni", "Ni", "Ni", "Ni", "B", "B", "B", "B", "B", "B", "B", "B", "Ni", "Ni", "Ni", "Ni", "Ni", "Ni", "Ni", "Ni", "B", "B", "B", "B", "B", "B", "B", "B", "Ni", "Ni", "Ni", "Ni", "Ni", "Ni", "Ni", "Ni"], "cartesian_positions_angstrom": [[-9.582, 2.894, -15.28], [-9.564, 4.888, -15.266], [-11.087, 1.401, -15.263], [-5.041, 6.364, -15.227], [-5.044, 1.418, -15.206], [-11.08, 6.359, -15.245], [-3.52, 4.886, -15.21], [-6.555, 4.89, -15.218], [-0.56, 4.883, -15.218], [-8.054, 1.401, -15.226], [-8.056, 6.375, -15.223], [-6.542, 2.9, -15.208], [-2.039, 6.376, -15.19], [-2.036, 1.419, -15.164], [-0.553, 2.896, -15.197], [-3.529, 2.898, -15.168], [-3.542, 6.906, -13.793], [-11.083, 3.427, -13.839], [-8.073, 3.444, -13.868], [-5.03, 3.417, -13.793], [-0.52, 6.91, -13.793], [-6.549, -0.042, -13.777], [-9.593, 6.877, -13.807], [-2.045, 3.44, -13.715], [-9.591, 1.927, -13.802], [-5.03, 5.43, -13.721], [-11.095, 5.41, -13.74], [-8.049, 5.442, -13.724], [-6.553, 1.998, -13.658], [-2.039, 5.48, -13.632], [-0.547, 1.982, -13.653], [-3.529, 1.98, -13.609], [-8.082, 1.471, -12.474], [-5.082, 1.412, -12.393], [-11.057, 1.419, -12.362], [-6.56, 4.916, -12.356], [-9.514, 4.913, -12.368], [-2.012, 1.412, -12.272], [-3.539, 4.963, -12.248], [-0.547, 4.955, -12.256], [-9.587, 2.87, -12.357], [-5.113, 6.349, -12.24], [-11.005, 6.335, -12.262], [-7.974, 6.479, -11.268], [-5.048, 3.4, -11.121], [-2.071, 3.454, -11.093], [-7.908, 3.368, -11.046], [-3.56, 0.11, -10.989], [-0.495, 0.087, -10.98], [-11.132, 3.452, -10.993], [-5.886, 3.436, -8.692], [-8.002, 6.882, -8.722], [-10.046, 3.462, -8.692], [-1.969, 3.461, -8.599], [-3.947, 6.937, -8.568], [-0.033, -0.011, -8.569], [-6.001, 1.122, -7.843], [-7.972, 4.576, -7.852], [-10.012, 1.131, -7.852], [-3.956, 4.617, -7.761], [-12.014, 4.618, -7.758], [-1.992, 1.164, -7.734], [-6.02, 1.158, -5.325], [-8.027, 4.634, -5.325], [-2.007, 1.158, -5.325], [-4.013, 4.634, -5.325], [-10.033, 1.158, -5.325], [0.0, 4.634, -5.325], [-4.013, 2.317, -4.506], [-6.02, 5.793, -4.506], [0.0, 2.317, -4.506], [-2.007, 5.793, -4.506], [-8.027, 2.317, -4.506], [-10.033, 5.793, -4.506], [-4.013, 2.317, -2.048], [-6.02, 5.793, -2.048], [0.0, 2.317, -2.048], [-2.007, 5.793, -2.048], [-8.027, 2.317, -2.048], [-10.033, 5.793, -2.048], [-2.007, 3.476, -1.229], [-4.013, 6.951, -1.229], [-10.033, 3.476, -1.229], [0.0, 6.951, -1.229], [-6.02, 3.476, -1.229], [-8.027, 6.951, -1.229], [-2.007, 3.476, 1.229], [-4.013, 6.951, 1.229], [-10.033, 3.476, 1.229], [0.0, 6.951, 1.229], [-6.02, 3.476, 1.229], [-8.027, 6.951, 1.229], [0.0, 4.634, 2.048], [-2.007, 1.158, 2.048], [-8.027, 4.634, 2.048], [-10.033, 1.158, 2.048], [-4.013, 4.634, 2.048], [-6.02, 1.158, 2.048], [0.0, 4.634, 4.506], [-2.007, 1.158, 4.506], [-8.027, 4.634, 4.506], [-10.033, 1.158, 4.506], [-4.013, 4.634, 4.506], [-6.02, 1.158, 4.506], [-10.033, 5.793, 5.325], [0.0, 2.317, 5.325], [-6.02, 5.793, 5.325], [-8.027, 2.317, 5.325], [-2.007, 5.793, 5.325], [-4.013, 2.317, 5.325], [-6.052, 5.78, 7.757], [-3.984, 2.297, 7.783], [-8.009, 2.295, 7.788], [-12.017, 2.321, 7.828], [-10.077, 5.844, 7.838], [-2.027, 5.792, 7.785], [-5.993, 3.441, 8.537], [-4.06, 6.915, 8.568], [-9.988, 3.513, 8.584], [-1.991, 3.489, 8.598], [-8.007, 6.937, 8.686], [-0.08, 0.025, 8.786], [-1.347, 6.56, 10.942], [-5.922, 3.168, 10.959], [-1.589, 4.023, 10.979], [-4.506, 6.866, 10.987], [-9.896, 3.786, 11.025], [-7.454, 6.899, 11.147], [-11.229, 0.245, 11.292], [-11.854, 3.248, 11.819], [-2.734, 0.472, 12.118], [-7.529, 3.937, 12.176], [-4.35, 3.896, 12.235], [-5.896, 5.313, 12.217], [-1.226, 1.878, 12.315], [-11.742, 5.195, 12.362], [-4.322, 1.906, 12.311], [-8.902, 5.376, 12.36], [-2.948, 5.353, 12.331], [-7.492, 1.948, 12.368], [-10.375, 1.968, 12.433], [-5.894, 1.354, 13.605], [-8.889, 1.324, 13.666], [-2.824, 1.354, 13.651], [-1.342, 4.81, 13.652], [-7.37, 4.837, 13.708], [-10.366, 4.826, 13.746], [-4.405, 4.846, 13.724], [-11.888, 1.334, 13.705], [-1.336, 6.807, 13.709], [-2.863, 3.362, 13.75], [-7.365, 6.855, 13.743], [-5.874, 3.35, 13.791], [-4.394, 6.851, 13.76], [-10.391, 6.85, 13.809], [-8.859, 3.363, 13.846], [-11.908, 3.34, 13.871], [-5.869, 0.428, 15.164], [-2.867, 0.411, 15.179], [-8.868, 0.419, 15.196], [-1.384, 3.886, 15.202], [-1.384, 1.885, 15.209], [-2.858, 5.376, 15.185], [-4.363, 1.904, 15.2], [-11.91, 0.407, 15.204], [-10.373, 3.887, 15.235], [-8.872, 5.392, 15.214], [-5.881, 5.388, 15.213], [-7.363, 1.895, 15.219], [-4.372, 3.902, 15.219], [-11.904, 5.379, 15.221], [-7.368, 3.9, 15.236], [-10.383, 1.888, 15.23], [-7.371, 4.829, 16.72], [-5.862, 1.348, 16.677], [-10.392, 4.831, 16.71], [-8.873, 1.35, 16.7], [-1.371, 4.822, 16.695], [-11.908, 1.34, 16.694], [-4.366, 4.824, 16.711], [-2.871, 1.345, 16.691], [-7.37, 6.818, 16.711], [-5.865, 3.339, 16.719], [-10.384, 6.816, 16.704], [-8.88, 3.34, 16.719], [-1.375, 6.811, 16.697], [-11.907, 3.329, 16.695], [-4.366, 6.812, 16.698], [-2.87, 3.341, 16.719], [-7.374, 3.897, 18.205], [-5.87, 0.422, 18.183], [-10.393, 3.889, 18.186], [-8.878, 0.423, 18.187], [-1.367, 3.894, 18.19], [-11.901, 0.417, 18.184], [-4.368, 3.895, 18.209], [-2.869, 0.422, 18.194], [-7.371, 1.902, 18.204], [-5.865, 5.382, 18.202], [-10.393, 1.898, 18.198], [-8.883, 5.383, 18.2], [-1.366, 1.898, 18.198], [-11.9, 5.381, 18.195], [-4.37, 1.9, 18.206], [-2.872, 5.378, 18.198], [-7.374, 4.823, 19.701], [-5.868, 1.35, 19.685], [-10.39, 4.827, 19.671], [-8.879, 1.347, 19.683], [-1.365, 4.82, 19.69], [-11.904, 1.35, 19.676], [-4.37, 4.822, 19.712], [-2.868, 1.348, 19.697], [-7.369, 6.818, 19.682], [-5.869, 3.343, 19.687], [-10.395, 6.82, 19.669], [-8.882, 3.339, 19.679], [-1.37, 6.814, 19.678], [-11.898, 3.339, 19.667], [-4.367, 6.814, 19.684], [-2.87, 3.345, 19.694], [-7.371, 3.897, 21.191], [-5.868, 0.419, 21.174], [-10.393, 3.883, 21.146], [-8.878, 0.423, 21.174], [-1.37, 3.898, 21.193], [-11.903, 0.418, 21.16], [-4.364, 3.898, 21.216], [-2.867, 0.425, 21.196], [-7.375, 1.904, 21.181], [-5.863, 5.384, 21.185], [-10.388, 1.898, 21.15], [-8.88, 5.384, 21.16], [-1.368, 1.904, 21.172], [-11.903, 5.383, 21.145], [-4.366, 1.907, 21.19], [-2.868, 5.38, 21.195]]}}], "notes_on_the_results": {"notes": ["at hole barriers under 0.02 eV the Fermi level is inside r²SCAN's own valence band, whose holes may hold the barrier up", "the search could add or remove atoms at the chemical potentials given, as if from a reservoir, and the interface energy includes what that gained; had the two crystals been their only source, with pure elements left over, the same cells would give 1.24 J/m², or less if those elements reacted in turn"]}, "run_times": ["structure search with the learned potential PET-MAD, 7 runs (192 to 314 atoms): 1,282 to 2,012 s each on 16 vCPUs (AMD EPYC).", "r²SCAN relaxation in our DFT code, 2 runs (232 to 237 atoms): 291 to 462 s each on 16 vCPUs (AMD EPYC).", "r²SCAN single point in our DFT code (232 atoms): 1,087 s on 60 vCPUs (AMD EPYC).", "r²SCAN relaxation in our DFT code (261 atoms): 214 s on 60 vCPUs (AMD EPYC).", "r²SCAN single point in our DFT code, 2 runs (237 to 261 atoms): 180 to 249 s each on 60 vCPUs (Intel Xeon)."]}